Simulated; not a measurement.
{"material": "amorphous In₉₅Zn₅ oxide", "nominal_atomic_percent": {"In": 38.38, "O": 59.6, "Zn": 2.02}, "how_its_cells_were_made": "The learned potential PET-MAD-S 1.6 cooled 6 melts of about 99 atoms (starting temperature 3300 to 3600 K) at 74 to 650 K/ps, with its pressure corrected to DFT's, to 45% of their starting temperature, and then to 300 K in a few ps. VASP, in r²SCAN+rVV10 without spin, then relaxed each glass's atoms and volume at 0 K. Springs kept the hot anions from pairing. So fast a quench leaves more disorder than a real glass has, and the composition may really crystallise or unmix.", "cell": "Number 5 of 6. One cell's values scatter about the glass's.", "atoms_in_the_cell": {"In": 38, "O": 59, "Zn": 2}, "structure": {"method": "A learned potential's quench, last relaxed in r²SCAN+rVV10 by our DFT code.", "cubic_cell_side_angstrom": 11.072, "positions_angstrom": {"In": [[10.05, 6.41, 7.62], [10.42, 8.4, 5.42], [1.73, 10.09, 0.2], [2.96, 2.17, 4.42], [1.42, 2.12, 10.41], [4.67, 10.9, 10.31], [1.14, 5.33, 4.52], [10.3, 2.98, 5.31], [8.5, 6.02, 4.31], [2.05, 4.9, 1.1], [4.14, 2.35, 1.47], [7.53, 6.3, 9.6], [4.62, 4.97, 10.14], [10.47, 7.35, 10.62], [0.81, 7.74, 2.64], [3.41, 10.23, 3.22], [0.39, 0.05, 4.88], [9.96, 1.41, 8.5], [0.49, 2.01, 2.4], [2.47, 8.48, 6.15], [5.58, 0.58, 7.36], [2.32, 1.02, 7.39], [5.23, 6.95, 7.11], [6.78, 5.62, 1.43], [10.05, 4.93, 1.72], [7.55, 3.68, 7.03], [8.31, 0.18, 5.19], [7.77, 9.47, 8.38], [6.91, 3.32, 3.85], [8.81, 8.97, 2.46], [1.18, 4.35, 8.04], [4.26, 7.84, 0.86], [4.37, 3.58, 6.94], [6.38, 0.14, 2.43], [6.91, 2.13, 10.15], [4.29, 5.37, 3.84], [9.5, 10.92, 0.06], [5.86, 8.25, 3.82]], "O": [[7.95, 10.49, 1.29], [10.07, 1.31, 3.91], [3.27, 7.34, 7.63], [0.49, 6.36, 1.03], [3.25, 3.57, 11.01], [6.18, 2.48, 8.14], [1.29, 7.47, 4.77], [3.63, 9.17, 10.53], [2.78, 3.09, 8.22], [8.98, 2.01, 6.76], [8.52, 4.14, 5.18], [0.3, 0.64, 0.68], [2.33, 8.95, 1.89], [8.9, 1.73, 10.32], [1.8, 0.52, 3.42], [0.87, 0.47, 8.82], [5.13, 5.14, 8.14], [4.06, 1.6, 6.12], [0.08, 4.86, 6.34], [0.07, 3.02, 9.09], [3.11, 6.32, 10.83], [5.95, 3.84, 5.64], [0.59, 6.05, 9.05], [5.7, 1.25, 0.6], [6.44, 4.1, 10.77], [7.2, 1.36, 3.92], [0.96, 8.71, 9.92], [1.12, 2.0, 5.8], [5.61, 6.58, 5.12], [8.88, 7.17, 5.99], [2.48, 3.03, 2.57], [2.41, 5.91, 2.91], [7.62, 7.26, 2.87], [1.82, 10.4, 6.2], [2.93, 0.82, 0.16], [0.39, 3.51, 0.83], [6.54, 11.01, 9.36], [9.51, 10.43, 9.04], [5.89, 6.69, 10.9], [7.03, 10.45, 6.65], [6.54, 7.82, 8.36], [8.13, 4.51, 2.58], [3.89, 0.1, 8.4], [8.8, 6.02, 0.3], [8.47, 5.06, 8.21], [10.64, 9.32, 3.57], [0.35, 8.13, 7.21], [5.07, 6.71, 2.42], [10.21, 8.96, 0.88], [5.32, 3.95, 2.6], [4.46, 1.01, 3.14], [10.36, 6.38, 3.42], [7.41, 9.75, 3.9], [9.09, 7.71, 9.07], [5.13, 9.49, 2.12], [4.06, 9.02, 4.78], [3.06, 4.33, 5.24], [9.92, 10.36, 6.12], [0.01, 3.82, 3.52]], "Zn": [[2.25, 7.36, 9.32], [0.18, 9.68, 8.34]]}}, "density": {"method": "The volume that VASP's r²SCAN+rVV10 gave after the learned potential's quench.", "known_error": "It was 4% from the measured density (root mean square) in 45 oxide glasses and dense films.", "g_per_cm3": 6.65}, "thermal_conductivity": {"method": "Calculated by the harmonic theory of Allen and Feldman, in r²SCAN+rVV10 without spin, by our plane-wave PAW DFT code. That relaxed the cell's atoms again at its volume, to 0.003 eV/Å, and found its force constants by perturbation theory, at 500 eV and Γ. They were interpolated to 4×4×4 wavevectors, with the long-ranged forces of the Born charges. A mode's diffusivity sums its couplings to the others by the heat flux, and we gave that sum's delta function a Gaussian's standard deviation of 0.99 meV, which is four spacings of the lower half of the modes. The modes have Bose–Einstein statistics, and the structure is frozen at every temperature. Anharmonicity, the long free paths of sound waves, any electrons' heat and a film's interfaces are left out.", "known_error": "It usually reads low, and it failed its check on films. For about 55 bulk oxide glasses at room temperature, it gave a median 0.8 of the measured value, and 0.65 to 1.1 for eight in ten. About a quarter of those were measured as diffusivities, which we multiplied by our own heat capacities. For 19 oxide and nitride films the median was 0.8 too, but that range was 0.5 to 1.6, and it predicted the changes between one laboratory's films no better than assuming none. In–Zn and In–Ga–Zn oxides read 0.45 to 0.75, and no oxide of Hf or Zr could be checked. Other temperatures are nearly unchecked, and the cold values can be much lower still, as Si₃N₄'s was at 100 K.", "cautions": ["Some of these results are doubtful; see the notes after them."], "at_300_k_w_per_m_k": 0.764, "along_x_y_and_z_at_300_k_w_per_m_k": [0.76, 0.757, 0.776], "by_temperature_w_per_m_k": {"100 K": 0.441, "150 K": 0.571, "200 K": 0.662, "250 K": 0.723, "300 K": 0.764, "400 K": 0.813, "500 K": 0.839, "600 K": 0.855}, "notes_on_the_results": {"cautions": ["In this cell, the Bragg reflections are near or over our limit for a glass, so there may be some crystalline order."]}}, "dielectric_response": {"method": "Perturbation theory in r²SCAN+rVV10 by our DFT code, on a shifted 2×2×2 mesh, with the ions' part from the harmonic modes at Γ. One soft mode can dominate that part in a cell.", "known_error": "These weren't themselves checked against measurements. In 356 oxide cells both constants were a median 2% above those of a method in VASP, whose static constant erred by about 25% against measured oxides. That one was 1.6 to 1.8 times too high for five of nine films with much La or Zr, and only 0.4 to 0.6 of the four highest measured constants, those of Nb₂O₅, SrTa₂O₆, LaLuO₃ and a bismuth borate.", "electronic_dielectric_constant": 4.45, "static_dielectric_constant": 17.5, "mean_born_charges_e": {"In": 3.2, "O": -2.14, "Zn": 2.31}}, "notes_on_the_results": {"remarks": ["4 of the 6 melts showed Bragg peaks at first, and ended amorphous only when cooled again, faster."]}, "run_times": ["r²SCAN+rVV10 relaxation, perturbation theory with a field and Allen–Feldman sums in our DFT code (99 atoms): 700 s on 16 vCPUs (AMD EPYC)."]}